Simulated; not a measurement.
{"formula": "NaCaB5O9", "space_group": "P2_1/c", "property": "band gap under pressure", "method": {"name": "r²SCAN, from cells of slightly less and more volume with the shape and atoms relaxed, at 0 K", "program": "dft", "known_error": "In our tests of r²SCAN on nine mostly stiff crystals without moments, the gap's dE/d ln V was on average 1.0 eV from the measured one and its dE/dP 7 meV per GPa, though a soft crystal's error per GPa can be many times that."}, "notes": ["The remaining notes are on the crystal's structure and ground state.", "The gap in r²SCAN is typically 20 to 30% too narrow, by our tests."], "structure": {"cell": {"a": 6.429, "b": 13.825, "c": 7.821, "beta": 108.91}, "sites": [["Na", "4e", 0.0268, 0.0891, 0.3428], ["Ca", "4e", 0.3997, 0.7378, 0.4292], ["B", "4e", 0.0695, 0.1411, 0.8781], ["B", "4e", 0.0928, 0.2457, 0.6277], ["B", "4e", 0.2725, 0.546, 0.7303], ["B", "4e", 0.3532, 0.1097, 0.7392], ["B", "4e", 0.4151, 0.5622, 0.1691], ["O", "4e", 0.0172, 0.7208, 0.7561], ["O", "4e", 0.0252, 0.1694, 0.0418], ["O", "4e", 0.054, 0.5534, 0.6911], ["O", "4e", 0.2558, 0.1886, 0.602], ["O", "4e", 0.2768, 0.0155, 0.659], ["O", "4e", 0.3027, 0.1291, 0.9029], ["O", "4e", 0.3429, 0.654, 0.1482], ["O", "4e", 0.3621, 0.0426, 0.2952], ["O", "4e", 0.4055, 0.6222, 0.7185]], "relaxed_in": "r²SCAN", "starting_structure": "a calculated one from the Open Quantum Materials Database"}, "values": {"gap_slope_with_pressure_meV_per_GPa": 92.2, "gap_slope_with_log_volume_eV": -5.08, "least_direct_gap_slope_with_log_volume_eV": -5.08, "hydrostatic_bulk_modulus_GPa": 55.1}, "ground_state": {"method": "r²SCAN", "program": "dft", "energy_above_hull_meV_per_atom": 2, "band_gap_eV": 6.08, "magnetic_order": "none"}, "notes_on_the_results": {"notes": ["With 2% less and more volume (steps of 0.02 in ln V), and the shape and atoms relaxed, the pressure changes by +1.18 and −1.02 GPa, which is a bulk modulus of 55.1 GPa. Each 1% of volume changes a by 0.14%, b by 0.25% and c by 0.56%, and the angles too.", "The r²SCAN gap changes by +102 meV when squeezed and by −101 meV when stretched, so dE/d ln V is −5.08 eV and dE/dP is 92.2 meV per GPa.", "The gap stays direct, so the least direct gap has nearly the same slope."]}, "run_times": {"this_property": ["r²SCAN relaxation in a fixed cell, 9 runs (64 atoms, 60 k-points): from 23 s (3 steps) to 2.5 min (6 steps) on 16 vCPUs, summing to 11 min.", "r²SCAN single point with band energies, 3 runs (64 atoms, 20 k-points, bands at 28 k-points): 20 to 49 s each on 16 vCPUs (Intel Xeon), summing to 1.7 min.", "Together these used 3.3 vCPU-hours."]}}